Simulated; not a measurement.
{"formula": "YCuO3", "space_group": "P6_3cm", "property": "plasma frequency and Fermi velocity", "method": {"name": "r²SCAN", "program": "The DFT code and BoltzTraP2 26.3.1", "known_error": "In our tests on 28 metals, its plasma frequencies missed the measured ones by 13% in the median and were mostly too high, most of all in the magnets Fe and FeSn, at 1.7 and 2.6 times the measured."}, "notes": ["BoltzTraP2 interpolated the bands from 2288 irreducible k-points. The sums over the Fermi surface are at 300 K, without spin–orbit coupling. The plasma frequency is Drude's, unscreened. All electrons are taken to have one mean free path λ, which isn't calculated. Correlations that make electrons heavier are left out."], "caution": "Some of these results are doubtful; see the notes after them.", "structure": {"cell": {"a": 6.195, "c": 10.995}, "sites": [["Y", "2a", 0, 0, 0], ["Y", "4b", "1/3", "2/3", 0.0369], ["Cu", "6c", 0.3335, 0, 0.2719], ["O", "2a", 0, 0, 0.2883], ["O", "4b", "1/3", "2/3", 0.259], ["O", "6c", 0.3138, 0, 0.1085], ["O", "6c", 0.3523, 0, 0.4357]], "relaxed_in": "r²SCAN", "starting_structure": "a calculated one from the Alexandria database"}, "values": {"plasma_frequency_eV": 0.52, "rms_fermi_velocity_1e5_m_per_s": 0.96, "resistivity_times_mean_free_path_1e-16_ohm_m2": 192, "lowest_plasma_frequency_eV": 0.22, "highest_plasma_frequency_eV": 0.62, "resistivity_times_mean_free_path_along_best_axis_1e-16_ohm_m2": 139, "resistivity_times_mean_free_path_along_worst_axis_1e-16_ohm_m2": 824}, "ground_state": {"method": "r²SCAN", "program": "dft", "energy_above_hull_meV_per_atom": 70, "magnetic_order": "none"}, "notes_on_the_results": {"notes": ["The plasma frequency is 0.62 eV in the ab plane and 0.22 along c, with a root mean square of 0.52. On their own k-mesh, these sums have 0.14 states per eV and atom at the Fermi level.", "The resistivity times λ is 139 × 10⁻¹⁶ Ω m² in the ab plane and 824 along c, with a harmonic mean of 192.", "In this method it has few carriers, whose number rests on a slight overlap of the bands, so these figures are only rough.", "The remaining notes are on the crystal's structure and ground state.", "Another structure of this formula, one from Alexandria in space group Pbcm, lies 62 meV per atom below the crystal.", "The ground state's bands, in r²SCAN, touch or overlap only slightly, and that functional can close a real gap."]}, "run_times": {"this_property": ["r²SCAN single point with band energies, 15 runs (30 atoms, 196 k-points): from 27 s (bands at 30 k-points) to 3.1 min (bands at 572 k-points) on 16 vCPUs (AMD EPYC), summing to 26 min.", "BoltzTraP2, band interpolation and Boltzmann transport, 6 runs (30 atoms, 5 bands): from 3 s (30 irreducible k-points) to 77 s (2,288 irreducible k-points) on 4 vCPUs (AMD EPYC), summing to 1.7 min.", "Together these used 7.2 vCPU-hours."]}}